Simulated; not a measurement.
{"formula": "Ca2Au5Ge3", "space_group": "Ibam", "property": "electric field gradients and quadrupole couplings", "method": {"name": "r²SCAN", "program": "dft", "known_error": "These runs use's own PAW data, which differ from the ground state's."}, "notes": ["The gradients are for atoms at rest. Vzz is the tensor's principal value of largest size. A coupling is the size of eQVzz/h, for the isotope's tabulated quadrupole moment Q (Stone, IAEA, INDC(NDS)-0833, 2021). A site's number counts its element's sites in the structure's order.", "Spin–orbit coupling is left out, which can move the gradients at and beside Au. In our tests it moved some heavy elements' by next to nothing, and Bi's in Bi₂Se₃ by over half."], "caution": "Some of these results are doubtful; see the notes after them.", "structure": {"cell": {"a": 11.018, "b": 12.196, "c": 6.146}, "sites": [["Ca", "8j", 0.2366, 0.1316, 0], ["Au", "4a", 0, 0, 0.25], ["Au", "8g", 0, 0.2556, 0.25], ["Au", "8j", 0.1519, 0.3945, 0], ["Ge", "4b", 0.5, 0, 0.25], ["Ge", "8j", 0.1266, 0.8696, 0]], "relaxed_in": "r²SCAN", "starting_structure": "a calculated one from the Alexandria database"}, "values": {"sites": {"Ca": {"Vzz_1e21_V_per_m2": 0.8, "asymmetry": 0.45, "isotope": "43Ca", "quadrupole_coupling_size_MHz": 0.785, "highest_NQR_line_MHz": 0.165}, "Au1": {"Vzz_1e21_V_per_m2": -2.56, "asymmetry": 0.68, "Vzz_axis": "along a", "isotope": "197Au", "quadrupole_coupling_size_MHz": 33.9, "highest_NQR_line_MHz": 18.2}, "Au2": {"Vzz_1e21_V_per_m2": 7.22, "asymmetry": 0.7, "Vzz_axis": "at 84° to its shortest bond (to Ge)", "isotope": "197Au", "quadrupole_coupling_size_MHz": 95.4, "highest_NQR_line_MHz": 51.5}, "Au3": {"Vzz_1e21_V_per_m2": -15.2, "asymmetry": 0.58, "Vzz_axis": "at 12° to its shortest bond (to Ge)", "isotope": "197Au", "quadrupole_coupling_size_MHz": 200, "highest_NQR_line_MHz": 106}, "Ge1": {"Vzz_1e21_V_per_m2": -5.8, "asymmetry": 0.34, "isotope": "73Ge", "quadrupole_coupling_size_MHz": 27.5, "highest_NQR_line_MHz": 4.54}, "Ge2": {"Vzz_1e21_V_per_m2": -0.92, "asymmetry": 0.0, "isotope": "73Ge", "quadrupole_coupling_size_MHz": 4.35, "highest_NQR_line_MHz": 0.725}}}, "ground_state": {"method": "r²SCAN", "program": "dft", "energy_above_hull_meV_per_atom": 42, "magnetic_order": "none"}, "notes_on_the_results": {"notes": ["At Au1, a coarser mesh of k-points changes the gradient by 16%.", "By Löwdin's projections in the DFT code, Au1's d orbitals hold 9.62 electrons, and dxy + dx²−y² − (dxz + dyz)/2 − dz² is +0.02, with z along the axis of Vzz; Au2's d orbitals hold 9.67 electrons, and dxy + dx²−y² − (dxz + dyz)/2 − dz² is −0.05, with z along the axis of Vzz; Au3's d orbitals hold 9.61 electrons, and dxy + dx²−y² − (dxz + dyz)/2 − dz² is +0.09, with z along the axis of Vzz. These counts move charge from anions to cations, so they compare only between sites with like neighbours, and to about 0.03 electron. A positive imbalance makes Vzz more positive, but uneven p orbitals, which aren't counted, often outweigh it.", "The gradient at Au1, Au2 and Au3 is less sure than the known error says. Those of linear gold(I) were 11 to 38% too small, and those of square-planar gold(III) up to 1.9 mm/s off, most of all where the measured one is near zero.", "At Ca, Ge1 and Ge2, a coarser mesh of k-points may change the gradient by up to a quarter, or by 0.04 × 10²¹ V/m² where it is small."]}, "run_times": {"this_property": ["r²SCAN single point with electric field gradients (20 atoms, 540 k-points): 6.8 min on 16 vCPUs (Intel Xeon).", "r²SCAN single point with electric field gradients on a coarser k-mesh as a check (20 atoms, 256 k-points): 1.8 min on 4 vCPUs (Intel Xeon).", "r²SCAN single point (20 atoms, 256 k-points): 44 s on 16 vCPUs (Intel Xeon).", "Together these used 2.1 vCPU-hours."]}}